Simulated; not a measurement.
{"fragment": "Ru(dmpd)2", "formula": "RuC14H22", "covered_by": "CO*, 10 in the cell, or 5.9 a nm²", "abbreviations": {"dmpd": "2,4-dimethylpentadienyl, C7H11"}, "face": "Ru(10-15)", "about": "Part of a network of reactions for the thermal atomic layer deposition of Ru on itself. The slab was cut from the crystal at rev-vdW-DF2's lattice (a = 2.711, c = 4.276 Å), and is 7.2 Å thick, with its lowest 50% of atoms held. It has narrow (0001) terraces, between steps of both close-packed sorts. In rev-vdW-DF2's tests of this slab with Cl, CO and an adatom, a finer k-mesh than the energies' moved an energy of adsorption by up to 0.01 eV (0.6%), a wider cell (where the site was the same) by 0.01 eV (0.6%), and more held layers by 0.13 eV (7.0%), where the percentages are of those energies' mean size.", "method": "Plane-wave PAW DFT in our DFT code. rev-vdW-DF2 made the structures and vibrations, from starts that learned potentials proposed, and r²SCAN+rVV10, optB88-vdW and RPBE are single points on those structures. optB88-vdW is close kin to rev-vdW-DF2, so their agreement shows little. RPBE has no dispersion, so it binds large fragments too weakly, to the slab and to each other. A star marks what is adsorbed. Energies are electronic, with no zero-point energy unless they say so. PET-MAD ran with D3 dispersion. The slab is Ru100, with its lowest 50 atoms held, in a cell of 1.69 nm² by 25 Å, with a dipole correction. Its k-mesh is 2×2 shifted for structures and 2×2 shifted for energies, which are extrapolated from a Gaussian smearing of 0.2 eV. Each energy had a search for lower electronic states. rev-vdW-DF2's also tested for a magnet, and the other methods have spin only where it found one. In a bond or a structure the slab's atoms are marked (s) and the layer's (l), and z is from the slab's highest atom under the layer alone. Atoms count as bonded within 1.22 times the sum of their covalent radii plus 0.1 Å, and hollows of different stacking aren't told apart. Wavenumbers are with the slab held still, so by the reduced mass the stretch of a bond to one of its atoms is too low, by up to about half where that atom is much the lighter. The layer is held still too, so the stretch of a heavy atom's bond to one of its light atoms can be several times too low. The layer's copies are spectators, and whatever the equation names is added to them. Every structure has that same count, which stay whole on the slab but are arranged anew, and its energy is taken against the layer alone, as its own search arranged it, which needn't be the lowest way. What is added can squeeze the spectators into the rest of a small cell, which can cost more than on a wide face at this coverage. Only a metal atom that is added, bare or in a complex, may bond to spectators, and not if one of its ligands is their like. Any other bond to one counts as another species, and so as another step. Whether such a layer would form, or last at a process's temperature, isn't tested here.", "the_layer_alone_in_rev-vdW-DF2": {"copies_by_their_bonds": {"C to 2 Ru": 10}}, "known_errors": ["Against 9 binding energies of H, O and small molecules on Ru, Rh and Ir, derived from measurements, the mean absolute error was 0.33 eV (29% of the mean size) in rev-vdW-DF2, 0.49 (43%) in r²SCAN+rVV10, 0.33 (29%) in optB88-vdW and 0.29 (25%) in RPBE. In rev-vdW-DF2, all of them were too strong. RPBE's error is mostly that of NH₃ and two alkanes, which it binds too weakly or not at all. In rev-vdW-DF2, 7 differences between them of over 0.2 eV (0.61 on average) were 25% off, and 100% had the right sign. So rev-vdW-DF2 missed our pass mark (0.2 eV and 25%, with differences under 50% off and 85% right in sign). Trends between faces are barely tested. No measured case had a halogen, a precursor or a large ligand, or was on Mo or a compound.", "In all 26 whole reactions that were checked against tabulated enthalpies (of metal halides, carbonyls and RuO₄), all four methods put the way from the gaseous precursor to the film too far uphill, by a mean 1.6 to 1.9 eV a molecule (47% to 57% of the mean size). Their spread doesn't show this error, and how it's shared among the steps is unknown.", "That check is of clean faces. Among spectators only two values were checked, water's binding among O on Ru and CO's barrier to burning among O on Rh (with 0.44 of a layer, against the measured 0.5), and the mean absolute error was 0.18 eV (20% of the mean size) in rev-vdW-DF2, 0.33 (37%) in r²SCAN+rVV10, 0.18 (21%) in optB88-vdW and 0.27 (30%) in RPBE. These are too few for a pass.", "A lower arrangement may exist. A fragment that is no step's reactant has seldom had such a start.", "Of 161 random states and tops on covered faces, a search twice as long from another seed found one lower by over 0.1 eV for 29 (18%), by 1.12 eV at most, and only a higher one for 25. It found one for 1 of the 2 that had none.", "In 14 random cases with no spin in the narrower cells, VASP's r²SCAN+rVV10 gave the saddles' heights over their two ends within 0.008 eV of this program's on average (1.0% of their mean size), and 0.04 eV at worst."], "search": "The learned potential PET-MAD relaxed 56 starts, and then 64 changes to the lowest. The starts brought the free molecule down onto the layer or into a hole in it, or took its poses from the clean face, so a lower form may lie behind a barrier. Another learned potential relaxed the lowest again. DFT relaxed 4 of the proposed structures.", "reaction": "Ru(dmpd)2(g) → Ru(dmpd)2*", "its_energy_eV": {"covered": {"rev-vdW-DF2": -3.54, "r²SCAN+rVV10": -4.14, "optB88-vdW": -3.34, "RPBE": 1.39, "range": "5.53 eV, 178% of their mean size (0.80 eV without RPBE)", "signs": "differ, but only by RPBE's"}, "clean": {"rev-vdW-DF2": -4.76, "r²SCAN+rVV10": -5.45, "optB88-vdW": -4.5, "RPBE": -1.31}}, "rise_from_the_clean_face_eV": {"rev-vdW-DF2": 1.22, "r²SCAN+rVV10": 1.3, "optB88-vdW": 1.16, "RPBE": 2.7, "range": "1.54 eV, 97% of their mean size (0.14 eV without RPBE)", "signs": "agree"}, "in_rev-vdW-DF2": {"bonded": "Ru to 5 Ru; C to 1 Ru (×4); C to 3 Ru; H to 1 Ru; C to 2 Ru", "bonded_on_the_clean_face": "Ru to 5 Ru; C to 1 Ru (×6); H to 1 Ru (×2); C to 2 Ru", "bonds_to_the_slab_Å": {"Ru1–Ru(s)": [2.71, 2.75, 2.79, 2.87, 2.95], "C10–Ru(s)": [2.45], "C12–Ru(s)": [2.16], "C13–Ru(s)": [2.32, 2.38, 2.5], "C20–Ru(s)": [2.24], "H21–Ru(s)": [1.91], "C30–Ru(s)": [2.15], "C31–Ru(s)": [2.21, 2.31]}, "own_bonds_Å": {"Ru1–C2": 2.23, "Ru1–C5": 2.28, "C2–C5": 1.42, "C5–C6": 1.51, "C5–C10": 1.46, "C10–C12": 1.44, "C12–C13": 1.46, "C12–C16": 1.51, "Ru1–C20": 2.25, "C20–H21": 1.21, "Ru1–C23": 2.17, "C20–C23": 1.43, "C23–C24": 1.5, "Ru1–C28": 2.2, "C23–C28": 1.44, "C28–C30": 1.5, "C30–C31": 1.45, "C30–C34": 1.52}, "bader_charge_e": -0.18, "bader_charges_e": {"Ru1": 0.39, "C2": -0.14, "C5": -0.06, "C6": 0.03, "C10": -0.12, "C12": -0.08, "C13": -0.28, "C16": -0.01, "C20": -0.28, "C23": -0.06, "C24": 0.03, "C28": -0.09, "C30": -0.08, "C31": -0.25, "C34": 0.02}, "work_function_eV": {"the_layer_alone": 6.59, "with_it": 5.06}, "wavenumbers_cm-1": "68 83 103 114 122 138 143 151 163 181 198 204 207 217 225 234 239 267 278 287 292 304 311 339 354 357 383 405 430 437 448 459 486 505 528 547 553 581 644 646 706 781 797 833 873 883 894 906 924 945 952 962 976 980 984 986 992 995 1007 1009 1031 1045 1069 1161 1174 1195 1223 1244 1263 1292 1331 1334 1334 1344 1356 1358 1361 1363 1374 1393 1409 1420 1424 1433 1434 1440 1446 1447 1456 1763 2581 2609 2738 2800 2909 2934 2937 2942 2972 2985 2985 2991 2998 3021 3039 3050 3051 3066 3066 3067 3070", "to_the_nearest_spectators_Å": ["H15–O(l) 2.23", "H33–O(l) 2.37", "H37–O(l) 2.39"], "structure_Å": "Ru1 0.00 0.00 0.99; C2 1.18 -1.65 1.91; H3 1.88 -1.97 1.13; H4 0.64 -2.49 2.35; C5 1.40 -0.51 2.72; C6 1.09 -0.56 4.20; H7 0.98 0.43 4.64; H8 1.96 -1.04 4.67; H9 0.22 -1.18 4.45; C10 2.13 0.67 2.29; H11 1.77 1.59 2.77; C12 3.45 0.83 1.76; C13 4.29 -0.30 1.36; H14 5.37 -0.01 1.27; H15 4.22 -1.20 1.99; C16 4.11 2.18 1.88; H17 3.42 2.98 2.15; H18 4.70 2.49 0.96; H19 4.92 2.13 2.63; C20 -1.71 1.45 1.16; H21 -2.82 1.23 0.74; H22 -1.56 2.53 1.22; C23 -1.49 0.74 2.39; C24 -1.29 1.54 3.65; H25 -2.22 2.11 3.83; H26 -0.49 2.30 3.55; H27 -1.11 0.91 4.52; C28 -1.62 -0.68 2.31; H29 -1.22 -1.21 3.19; C30 -2.91 -1.36 1.93; C31 -2.89 -2.78 1.60; H32 -1.86 -3.23 1.71; H33 -3.68 -3.40 2.03; C34 -4.04 -0.90 2.84; H35 -4.22 0.18 2.73; H36 -3.75 -1.08 3.89; H37 -4.98 -1.43 2.64; Ru(s) 0.52 0.54 -1.70; Ru(s) -2.04 0.68 -0.91; Ru(s) -0.74 -1.71 -0.98; Ru(s) 1.19 2.47 -0.08; Ru(s) 2.53 0.17 -0.08; Ru(s) 5.05 -0.11 -0.89; Ru(s) 3.82 -2.29 -0.08; Ru(s) -3.39 -1.55 -0.16; Ru(s) -2.04 -3.92 -0.22; O(l) 4.47 -3.31 2.64; O(l) -5.79 -4.48 2.11; O(l) -6.46 -1.69 0.78"}, "notes": ["Ru(dmpd)2* is bound differently on the clean face (Ru to 5 Ru; C to 1 Ru (×6); H to 1 Ru (×2); C to 2 Ru), so the two faces' values are of unlike states."], "doubts": ["Some of these results are doubtful; see the notes after them."], "notes_on_the_results": {"doubts": ["In rev-vdW-DF2 1 of 4 starts of Ru(dmpd)2* on the clean face didn't stay as they were. The lowest of those became Ru(CH3C(CH)CHC(CH2)CH3)(dmpd)* + H*, 0.27 eV below the given state, which may be short-lived."]}, "run_times": ["a search for a fragment's layers with the learned potential PET-MAD (170 atoms): 7,143 s on 16 vCPUs (AMD EPYC).", "anneals by molecular dynamics, and relaxations with a learned potential, and not DFT (120 atoms): 60 s on one shared H100.", "relaxations with a learned potential, and not DFT, 2 runs (120 to 157 atoms): 2 s each on one shared H100.", "rev-vdW-DF2 relaxation of a slab in our DFT code, 8 runs (120 to 157 atoms): 551 to 1,650 s each on 16 vCPUs (AMD EPYC, Intel Xeon).", "rev-vdW-DF2 single point on a slab in our DFT code, with a search for lower electronic states, 6 runs (120 to 157 atoms): 83 to 1,564 s each on 16 vCPUs (AMD EPYC, Intel Xeon).", "a search for a fragment's poses with the learned potential PET-MAD (137 atoms): 2,494 s on 16 vCPUs (Intel Xeon).", "a search for a fragment's poses among spectators with the learned potential PET-MAD (157 atoms): 2,190 s on 16 vCPUs (Intel Xeon).", "r²SCAN+rVV10 single point on a slab in our DFT code, with a search for lower electronic states, 4 runs (120 to 157 atoms): 449 to 4,815 s each on 16 vCPUs (AMD EPYC, Intel Xeon).", "optB88-vdW single point on a slab in our DFT code, with a search for lower electronic states, 4 runs (120 to 157 atoms): 175 to 2,597 s each on 16 vCPUs (Intel Xeon).", "RPBE single point on a slab in our DFT code, with a search for lower electronic states, 4 runs (120 to 157 atoms): 59 to 697 s each on 16 vCPUs (AMD EPYC, Intel Xeon).", "rev-vdW-DF2 force constants of an adsorbate by finite differences in our DFT code, 7 runs (157 atoms): 1,255 to 2,965 s each on 16 vCPUs (AMD EPYC, Intel Xeon).", "rev-vdW-DF2 relaxation with a molecule's height held in our DFT code, with the learned potential PET-MAD choosing the steps (157 atoms): 2,317 s on 16 vCPUs (AMD EPYC)."]}